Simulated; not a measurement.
{"formula": "Cr3Rh5", "space_group": "Amm2", "property": "magnetic moments under pressure", "method": {"name": "r²SCAN, from cells of slightly less and more volume with the shape and atoms relaxed, at 0 K", "program": "dft", "known_error": "In our tests of r²SCAN on three strongly magnetic metals, the net moment's fall with pressure was within 12% of the measured one in two of them, but three times too small in YFe₂, and in 29 crystals whose d ln m/d ln V was 1 or more, another meta-GGA found no magnetic order in half, and typically differed by a factor of two in the rest."}, "notes": ["r²SCAN can give V, Cr or Mn moments that are too large, or that the real metal lacks, and may then make it far too soft. In one test, on ten metals in which a third or more of the atoms were of those elements and had at least 1 μB, three bulk moduli were 24 to 43% below the measured ones, and the rest within 18%.", "The remaining notes are on the crystal's structure and ground state.", "r²SCAN puts the magnetic metals Cr, Fe and Co too low in energy beside many of their compounds, so one that has been made can seem unstable, most of all where that element is among its competing phases.", "r²SCAN can give a metal moments that are too large, or that the real one lacks, and can choose the wrong order.", "r²SCAN's large moments on Cr made several metals' volumes over 5% too large in our tests."], "structure": {"cell": {"a": 4.315, "b": 5.407, "c": 9.286}, "sites": [["Cr", "2a", 0, 0, -0.0051], ["Cr", "2a", 0, 0, 0.5], ["Cr", "2b", 0.5, 0, 0.1703], ["Rh", "2b", 0.5, 0, 0.6669], ["Rh", "4d", 0, 0.25, 0.2462], ["Rh", "4e", 0.5, 0.248, 0.418]], "relaxed_in": "r²SCAN", "starting_structure": "a calculated one, made by putting other elements into a structure from the Materials Project or the Crystallography Open Database and relaxing it with the learned potential PET-OMat"}, "values": {"log_moment_slope_with_log_volume": 1.46, "hydrostatic_bulk_modulus_GPa": 207}, "ground_state": {"method": "r²SCAN", "program": "dft", "energy_above_hull_meV_per_atom": 5, "magnetic_order": "ferrimagnetic"}, "notes_on_the_results": {"notes": ["With 2% less and more volume (steps of 0.02 in ln V), and the shape and atoms relaxed, in the same magnetic order, the pressure changes by +4.34 and −3.93 GPa, which is a bulk modulus of 207 GPa. Each 1% of volume changes a by 0.34%, b by 0.35% and c by 0.31%.", "The integral of the spin density's size, which is 1.31 μB per atom, changes by −2.96% when squeezed and by +2.87% when stretched, so d ln m/d ln V is 1.46. The net moment changes by −0.026 and +0.022 μB per formula unit."]}, "run_times": {"this_property": ["r²SCAN relaxation in a fixed cell, 6 runs (8 atoms, 864 k-points, spin-polarised): from 24 s (1 step) to 41 s (3 steps) on 16 vCPUs (AMD EPYC), summing to 3.5 min."]}}